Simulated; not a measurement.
{"formula": "CeBi3S6", "space_group": "P2_1/m", "property": "electric field gradients and quadrupole couplings", "method": {"name": "r²SCAN+rVV10", "program": "dft", "known_error": "In our tests on 74 crystals, none a known magnet or with a U, 83 quadrupole couplings lay typically 10% from the measured ones, but small ones can be far off, and in four salts with nearly degenerate d orbitals Fe's Mössbauer splittings were mostly 1.6 to 3 times too large."}, "notes": ["The gradients are for atoms at rest. Vzz is the tensor's principal value of largest size. A coupling is the size of eQVzz/h, for the isotope's tabulated quadrupole moment Q (Stone, IAEA, INDC(NDS)-0833, 2021, and for Bi arXiv:2503.19488). A site's number counts its element's sites in the structure's order. The gradients are calculated with harder PAW data than usual, which can change the gradients at elements other than Bi by about a tenth.", "Spin–orbit coupling is left out, which can move the gradients at and beside Ce and Bi. In our tests it moved some heavy elements' by next to nothing, and Bi's in Bi₂Se₃ by over half.", "The gradients are those of the magnetic state, whose order, uneven filling of the orbitals or slight distortion can give a site a gradient or an asymmetry that the structure's symmetry forbids. Where it makes a site's atoms differ, the largest is given. An NQR line leaves out the hyperfine field of that order, which would split it.", "The remaining notes are on the crystal's structure and ground state.", "r²SCAN leaves the 4f electron of trivalent Ce at the Fermi level, which can make an insulator a metal. A partly filled 4f shell has several states in r²SCAN, and a calculation can end in one that is up to 0.1 eV per atom above the lowest.", "The ground state's band edges weren't searched for again with spin–orbit coupling, so its gap with that may be too wide. The ground state's two gaps alone don't show whether spin–orbit coupling has inverted the bands.", "Beside the open 4f shell of trivalent Ce, Eu or Yb, the gap in r²SCAN+rVV10 usually opens at the 4f levels, and was 4 to 8 times too narrow in our tests on five oxides.", "With spin–orbit coupling a gap in r²SCAN+rVV10 is usually too narrow, unless the bands are inverted, so it needn't be nearer the real one than the gap without.", "r²SCAN+rVV10 can choose the wrong magnetic order, or give one to a crystal that really has none."], "caution": "Some of these results are doubtful; see the notes after them.", "structure": {"cell": {"a": 11.494, "b": 4.008, "c": 11.638, "beta": 106.33}, "sites": [["Ce", "2e", 0.0403, 0.25, 0.1888], ["Bi", "2e", 0.1544, 0.25, 0.5922], ["Bi", "2e", 0.4335, 0.25, 0.3346], ["Bi", "2e", 0.6893, 0.25, 0.9826], ["S", "2e", 0.1114, 0.25, 0.9621], ["S", "2e", 0.4081, 0.25, 0.5847], ["S", "2e", 0.4716, 0.25, 0.1171], ["S", "2e", 0.7568, 0.25, 0.7823], ["S", "2e", 0.8041, 0.25, 0.2524], ["S", "2e", 0.9282, 0.25, 0.6117]], "relaxed_in": "r²SCAN+rVV10", "starting_structure": "a calculated one from the Alexandria database"}, "values": {"sites": {"Ce": {"Vzz_1e21_V_per_m2": null}, "Bi1": {"Vzz_1e21_V_per_m2": 10.6, "asymmetry": 0.84, "Vzz_axis": "at 61° to its shortest bond (to S)", "isotope": "209Bi", "quadrupole_coupling_size_MHz": 108, "highest_NQR_line_MHz": 17.0}, "Bi2": {"Vzz_1e21_V_per_m2": -7.78, "asymmetry": 0.63, "Vzz_axis": "at 23° to its shortest bond (to S)", "isotope": "209Bi", "quadrupole_coupling_size_MHz": 79.4, "highest_NQR_line_MHz": 12.8}, "Bi3": {"Vzz_1e21_V_per_m2": -18.4, "asymmetry": 0.56, "Vzz_axis": "at 20° to its shortest bond (to S)", "isotope": "209Bi", "quadrupole_coupling_size_MHz": 188, "highest_NQR_line_MHz": 30.4}, "S1": {"Vzz_1e21_V_per_m2": -4.52, "asymmetry": 0.47, "isotope": "33S", "quadrupole_coupling_size_MHz": 7.58, "highest_NQR_line_MHz": 3.92}, "S2": {"Vzz_1e21_V_per_m2": -6.24, "asymmetry": 0.06, "isotope": "33S", "quadrupole_coupling_size_MHz": 10.5, "highest_NQR_line_MHz": 5.24}, "S3": {"Vzz_1e21_V_per_m2": -2.23, "asymmetry": 0.84, "isotope": "33S", "quadrupole_coupling_size_MHz": 3.75, "highest_NQR_line_MHz": 2.08}, "S4": {"Vzz_1e21_V_per_m2": 4.37, "asymmetry": 0.58, "isotope": "33S", "quadrupole_coupling_size_MHz": 7.33, "highest_NQR_line_MHz": 3.87}, "S5": {"Vzz_1e21_V_per_m2": -10.0, "asymmetry": 0.27, "isotope": "33S", "quadrupole_coupling_size_MHz": 16.8, "highest_NQR_line_MHz": 8.5}, "S6": {"Vzz_1e21_V_per_m2": 3.81, "asymmetry": 0.8, "isotope": "33S", "quadrupole_coupling_size_MHz": 6.4, "highest_NQR_line_MHz": 3.53}}}, "ground_state": {"method": "r²SCAN+rVV10", "program": "dft", "energy_above_hull_meV_per_atom": 5, "magnetic_order": "antiferromagnetic", "kind_of_order_is_decided_in_this_method": false}, "notes_on_the_results": {"notes": ["In 10²¹ V/m², Vzz comes out as +3.86 (asymmetry 0.55) at Ce. That isn't given as a value, since the f shell may be partly filled, and this calculation can't be relied on for which of its orbitals are filled.", "By Löwdin's projections, Bi1's p orbital along the axis of Vzz holds 0.71 electrons, and the two across it 0.73 each on average; Bi2's p orbital along the axis of Vzz holds 0.73 electrons, and the two across it 0.71 each on average; Bi3's p orbital along the axis of Vzz holds 0.75 electrons, and the two across it 0.70 each on average. These counts move charge from anions to cations, so they compare only between sites with like neighbours, and to about 0.03 electron. In our tests an imbalance of under 0.2 electron followed the gradient poorly.", "Where the asymmetry is near 1, Vzz's sign and axis say little.", "The remaining notes are on the crystal's structure and ground state.", "The magnetic order is undecided, since the states that were compared may fill their orbitals differently.", "In its magnetic order, a distortion strains the crystal by up to 0.2% and shifts atoms by up to 0.01 Å, which is averaged out in the structure that is given."]}, "run_times": {"this_property": ["r²SCAN+rVV10 single point with electric field gradients, with its SCF unconverged, 2 runs (40 atoms, 48 k-points, spin-polarised, 800 eV cutoff): 30 to 97 min each on 32 vCPUs (Intel Xeon).", "r²SCAN+rVV10 single point with electric field gradients (40 atoms, 48 k-points, spin-polarised, 800 eV cutoff): 55 min on 32 vCPUs (Intel Xeon).", "r²SCAN+rVV10 single point, with its SCF unconverged (40 atoms, 48 k-points, spin-polarised): 19 min on 16 vCPUs (Intel Xeon).", "r²SCAN+rVV10 single point (40 atoms, 48 k-points, spin-polarised): 22 min on 32 vCPUs (Intel Xeon).", "Together these used 114 vCPU-hours."]}}